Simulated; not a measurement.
{"series": "A film of polar (Pca2₁) Hf₀.₅Zr₀.₅O₂ (001), 8 cation planes thick, at the polar bulk's lattice, between two like electrodes, with Ru in place of the metal of the electrode's first plane at the top face", "what_changes": "both electrodes", "about": "These values are gathered from the members' own records, and the series may have further members that aren't given here. A pair of members is compared in the methods that have both. The methods disagree on it if two put it in opposite orders, each by more than any stated margin, and it's otherwise too close to tell if one is within that margin. Signs are counted likewise. A percentage is null where the mean size is within the margin. Agreement between methods doesn't show that they're right.", "quantities": [{"quantity": "the electron barrier at the top electrode, with the polarisation pointing towards it, with HSE06's band edges, in eV", "methods_and_checks": ["Each is a shorted, periodic stack at 0 K, relaxed in r²SCAN+rVV10 in VASP from one domain, with interfaces that the learned potential PET-MAD proposed. The other methods are single points on that structure. The electrodes are strained onto the film, by amounts and in cells that can differ between members. An alloy is one ordered arrangement. A stack with an electrode of pure Fe, Co or Ni has collinear spin, and any other has no spin, even if it's magnetic. A barrier is the distance from the Fermi level to the film's band edge, extrapolated to its outermost cations along the straight line of the electrostatic potential at its middle's atoms, whose slope is the field. In a polar (001) fluorite that line is fitted with a tail from each face, which falls to 31% a plane, so its field is the one that the middle would have without the faces' distortions. The values with HSE06's edges are r²SCAN+rVV10's, moved by HSE06's shift of the edge in the film's bulk, so for one bulk their changes are r²SCAN+rVV10's own. These ideal interfaces miss our marks against measured ones, which are rough, oxidised and full of defects. Our 52 barriers with HSE06's edges are a mean of 0.6 eV (28%) off, counting three that we couldn't calculate as wholly wrong, and their changes between electrodes 0.47 eV (94%), with 71% of signs right. In GaN the Fermi level always came out too near the valence band, by up to 1.2 eV. In our own tests, HSE06 in the whole stack differed from its edges alone by a mean of 0.15 eV, and by up to 0.7 (25%). An electrode twice as thick moved two stacks' barriers by up to 0.07 eV (3%), and Quantum ESPRESSO matched VASP's PBEsol barriers to a mean of 0.01 eV (under 1%). Faces of nearly the same energy can have very different barriers, and the search can miss a lower one. Between HfO₂, Hf₀.₅Zr₀.₅O₂ and ZrO₂ on one electrode, beyond the usual shift between those films, 30% of the barriers differed by over 0.25 eV (14% of their mean), and the worst by 2.5 eV, which can reverse the change on switching. So such a difference may come from the face that was found, and not from the film or electrode."], "members": [{"member": "Mo(110)", "note": "Its cell has 79 Å², with an electrode strained by up to 3%. The film is reconstructed at the face that the polarisation points towards, which can move a barrier by several tenths of an eV. It has doubts on a distorted electrode.", "HSE06's edges on r²SCAN+rVV10's line-up": 3.01}, {"member": "Ti-ended TiN(111)", "note": "Its cell has 79 Å², with an electrode strained by up to 1%. The film is reconstructed at both faces, which can move a barrier by several tenths of an eV.", "HSE06's edges on r²SCAN+rVV10's line-up": 3.1}, {"member": "W(110)", "note": "Its cell has 79 Å², with an electrode strained by up to 2%. It has doubts on a distorted electrode.", "HSE06's edges on r²SCAN+rVV10's line-up": 2.9}]}, {"quantity": "the electron barrier at the top electrode, with the polarisation pointing towards it, in eV", "methods_and_checks": ["Each is a shorted, periodic stack at 0 K, relaxed in r²SCAN+rVV10 in VASP from one domain, with interfaces that the learned potential PET-MAD proposed. The other methods are single points on that structure. The electrodes are strained onto the film, by amounts and in cells that can differ between members. An alloy is one ordered arrangement. A stack with an electrode of pure Fe, Co or Ni has collinear spin, and any other has no spin, even if it's magnetic. A barrier is the distance from the Fermi level to the film's band edge, extrapolated to its outermost cations along the straight line of the electrostatic potential at its middle's atoms, whose slope is the field. In a polar (001) fluorite that line is fitted with a tail from each face, which falls to 31% a plane, so its field is the one that the middle would have without the faces' distortions. These ideal interfaces miss our marks against measured ones, which are rough, oxidised and full of defects. Our 52 barriers with HSE06's edges are a mean of 0.6 eV (28%) off, counting three that we couldn't calculate as wholly wrong, and their changes between electrodes 0.47 eV (94%), with 71% of signs right. In GaN the Fermi level always came out too near the valence band, by up to 1.2 eV. In our own tests, HSE06 in the whole stack differed from its edges alone by a mean of 0.15 eV, and by up to 0.7 (25%). An electrode twice as thick moved two stacks' barriers by up to 0.07 eV (3%), and Quantum ESPRESSO matched VASP's PBEsol barriers to a mean of 0.01 eV (under 1%). Faces of nearly the same energy can have very different barriers, and the search can miss a lower one. Between HfO₂, Hf₀.₅Zr₀.₅O₂ and ZrO₂ on one electrode, beyond the usual shift between those films, 30% of the barriers differed by over 0.25 eV (14% of their mean), and the worst by 2.5 eV, which can reverse the change on switching. So such a difference may come from the face that was found, and not from the film or electrode."], "members": [{"member": "Mo(110)", "note": "Its cell has 79 Å², with an electrode strained by up to 3%. The film is reconstructed at the face that the polarisation points towards, which can move a barrier by several tenths of an eV. It has doubts on a distorted electrode.", "r²SCAN+rVV10": 2.59, "PBEsol": 2.29, "LDA": 2.23, "RPBE": 2.36, "TASK": 2.99}, {"member": "Ti-ended TiN(111)", "note": "Its cell has 79 Å², with an electrode strained by up to 1%. The film is reconstructed at both faces, which can move a barrier by several tenths of an eV.", "r²SCAN+rVV10": 2.68, "PBEsol": 2.39, "LDA": 2.33, "RPBE": 2.47, "TASK": 3.08}, {"member": "W(110)", "note": "Its cell has 79 Å², with an electrode strained by up to 2%. It has doubts on a distorted electrode.", "r²SCAN+rVV10": 2.47, "PBEsol": 2.18, "LDA": 2.12, "RPBE": 2.25, "TASK": 2.86}], "agreement": {"margin": 0.05, "all methods": {"on_each_member's_sign": {"agree": 3, "disagree": 0}, "on_each_pair's_order": {"agree": 3, "disagree": 0}}, "PBEsol against r²SCAN+rVV10": {"on_each_member's_sign": {"agree": 3, "disagree": 0}, "on_each_pair's_order": {"agree": 3, "disagree": 0}, "mean_difference": -0.293, "mean_absolute_difference_as_percent_of_the_mean_size": 11.4, "mean_absolute_difference_in_changes_between_members_as_percent_of_their_mean_size": 4.8}, "LDA against r²SCAN+rVV10": {"on_each_member's_sign": {"agree": 3, "disagree": 0}, "on_each_pair's_order": {"agree": 3, "disagree": 0}, "mean_difference": -0.353, "mean_absolute_difference_as_percent_of_the_mean_size": 13.7, "mean_absolute_difference_in_changes_between_members_as_percent_of_their_mean_size": 4.8}, "RPBE against r²SCAN+rVV10": {"on_each_member's_sign": {"agree": 3, "disagree": 0}, "on_each_pair's_order": {"agree": 3, "disagree": 0}, "mean_difference": -0.22, "mean_absolute_difference_as_percent_of_the_mean_size": 8.5, "mean_absolute_difference_in_changes_between_members_as_percent_of_their_mean_size": 9.5}, "TASK against r²SCAN+rVV10": {"on_each_member's_sign": {"agree": 3, "disagree": 0}, "on_each_pair's_order": {"agree": 3, "disagree": 0}, "mean_difference": 0.397, "mean_absolute_difference_as_percent_of_the_mean_size": 15.4, "mean_absolute_difference_in_changes_between_members_as_percent_of_their_mean_size": 4.8}}}, {"quantity": "the electron barrier at the top electrode, with the polarisation pointing away from it, with HSE06's band edges, in eV", "methods_and_checks": ["Each is a shorted, periodic stack at 0 K, relaxed in r²SCAN+rVV10 in VASP from one domain, with interfaces that the learned potential PET-MAD proposed. The other methods are single points on that structure. The electrodes are strained onto the film, by amounts and in cells that can differ between members. An alloy is one ordered arrangement. A stack with an electrode of pure Fe, Co or Ni has collinear spin, and any other has no spin, even if it's magnetic. A barrier is the distance from the Fermi level to the film's band edge, extrapolated to its outermost cations along the straight line of the electrostatic potential at its middle's atoms, whose slope is the field. In a polar (001) fluorite that line is fitted with a tail from each face, which falls to 31% a plane, so its field is the one that the middle would have without the faces' distortions. The values with HSE06's edges are r²SCAN+rVV10's, moved by HSE06's shift of the edge in the film's bulk, so for one bulk their changes are r²SCAN+rVV10's own. These ideal interfaces miss our marks against measured ones, which are rough, oxidised and full of defects. Our 52 barriers with HSE06's edges are a mean of 0.6 eV (28%) off, counting three that we couldn't calculate as wholly wrong, and their changes between electrodes 0.47 eV (94%), with 71% of signs right. In GaN the Fermi level always came out too near the valence band, by up to 1.2 eV. In our own tests, HSE06 in the whole stack differed from its edges alone by a mean of 0.15 eV, and by up to 0.7 (25%). An electrode twice as thick moved two stacks' barriers by up to 0.07 eV (3%), and Quantum ESPRESSO matched VASP's PBEsol barriers to a mean of 0.01 eV (under 1%). Faces of nearly the same energy can have very different barriers, and the search can miss a lower one. Between HfO₂, Hf₀.₅Zr₀.₅O₂ and ZrO₂ on one electrode, beyond the usual shift between those films, 30% of the barriers differed by over 0.25 eV (14% of their mean), and the worst by 2.5 eV, which can reverse the change on switching. So such a difference may come from the face that was found, and not from the film or electrode."], "members": [{"member": "Mo(110)", "note": "Its cell has 79 Å², with an electrode strained by up to 3%. The film is reconstructed at the face that the polarisation points towards, which can move a barrier by several tenths of an eV. It has doubts on a distorted electrode.", "HSE06's edges on r²SCAN+rVV10's line-up": 2.3}, {"member": "Ti-ended TiN(111)", "note": "Its cell has 79 Å², with an electrode strained by up to 1%. The film is reconstructed at both faces, which can move a barrier by several tenths of an eV.", "HSE06's edges on r²SCAN+rVV10's line-up": 1.76}, {"member": "W(110)", "note": "Its cell has 79 Å², with an electrode strained by up to 2%. It has doubts on a distorted electrode.", "HSE06's edges on r²SCAN+rVV10's line-up": 2.38}]}, {"quantity": "the electron barrier at the top electrode, with the polarisation pointing away from it, in eV", "methods_and_checks": ["Each is a shorted, periodic stack at 0 K, relaxed in r²SCAN+rVV10 in VASP from one domain, with interfaces that the learned potential PET-MAD proposed. The other methods are single points on that structure. The electrodes are strained onto the film, by amounts and in cells that can differ between members. An alloy is one ordered arrangement. A stack with an electrode of pure Fe, Co or Ni has collinear spin, and any other has no spin, even if it's magnetic. A barrier is the distance from the Fermi level to the film's band edge, extrapolated to its outermost cations along the straight line of the electrostatic potential at its middle's atoms, whose slope is the field. In a polar (001) fluorite that line is fitted with a tail from each face, which falls to 31% a plane, so its field is the one that the middle would have without the faces' distortions. These ideal interfaces miss our marks against measured ones, which are rough, oxidised and full of defects. Our 52 barriers with HSE06's edges are a mean of 0.6 eV (28%) off, counting three that we couldn't calculate as wholly wrong, and their changes between electrodes 0.47 eV (94%), with 71% of signs right. In GaN the Fermi level always came out too near the valence band, by up to 1.2 eV. In our own tests, HSE06 in the whole stack differed from its edges alone by a mean of 0.15 eV, and by up to 0.7 (25%). An electrode twice as thick moved two stacks' barriers by up to 0.07 eV (3%), and Quantum ESPRESSO matched VASP's PBEsol barriers to a mean of 0.01 eV (under 1%). Faces of nearly the same energy can have very different barriers, and the search can miss a lower one. Between HfO₂, Hf₀.₅Zr₀.₅O₂ and ZrO₂ on one electrode, beyond the usual shift between those films, 30% of the barriers differed by over 0.25 eV (14% of their mean), and the worst by 2.5 eV, which can reverse the change on switching. So such a difference may come from the face that was found, and not from the film or electrode."], "members": [{"member": "Mo(110)", "note": "Its cell has 79 Å², with an electrode strained by up to 3%. The film is reconstructed at the face that the polarisation points towards, which can move a barrier by several tenths of an eV. It has doubts on a distorted electrode.", "r²SCAN+rVV10": 1.87, "PBEsol": 1.59, "LDA": 1.57, "RPBE": 1.67, "TASK": 2.2}, {"member": "Ti-ended TiN(111)", "note": "Its cell has 79 Å², with an electrode strained by up to 1%. The film is reconstructed at both faces, which can move a barrier by several tenths of an eV.", "r²SCAN+rVV10": 1.34, "PBEsol": 1.15, "LDA": 1.1, "RPBE": 1.2, "TASK": 1.65}, {"member": "W(110)", "note": "Its cell has 79 Å², with an electrode strained by up to 2%. It has doubts on a distorted electrode.", "r²SCAN+rVV10": 1.96, "PBEsol": 1.68, "LDA": 1.63, "RPBE": 1.74, "TASK": 2.28}], "agreement": {"margin": 0.05, "all methods": {"on_each_member's_sign": {"agree": 3, "disagree": 0}, "on_each_pair's_order": {"agree": 3, "disagree": 0}}, "PBEsol against r²SCAN+rVV10": {"on_each_member's_sign": {"agree": 3, "disagree": 0}, "on_each_pair's_order": {"agree": 3, "disagree": 0}, "mean_difference": -0.25, "mean_absolute_difference_as_percent_of_the_mean_size": 14.5, "mean_absolute_difference_in_changes_between_members_as_percent_of_their_mean_size": 14.5}, "LDA against r²SCAN+rVV10": {"on_each_member's_sign": {"agree": 3, "disagree": 0}, "on_each_pair's_order": {"agree": 3, "disagree": 0}, "mean_difference": -0.29, "mean_absolute_difference_as_percent_of_the_mean_size": 16.8, "mean_absolute_difference_in_changes_between_members_as_percent_of_their_mean_size": 14.5}, "RPBE against r²SCAN+rVV10": {"on_each_member's_sign": {"agree": 3, "disagree": 0}, "on_each_pair's_order": {"agree": 3, "disagree": 0}, "mean_difference": -0.187, "mean_absolute_difference_as_percent_of_the_mean_size": 10.8, "mean_absolute_difference_in_changes_between_members_as_percent_of_their_mean_size": 12.9}, "TASK against r²SCAN+rVV10": {"on_each_member's_sign": {"agree": 3, "disagree": 0}, "on_each_pair's_order": {"agree": 3, "disagree": 0}, "mean_difference": 0.32, "mean_absolute_difference_as_percent_of_the_mean_size": 18.6, "mean_absolute_difference_in_changes_between_members_as_percent_of_their_mean_size": 3.2}}}, {"quantity": "the upward polarisation in the film's middle, as a share of the bulk's at the same strain, after relaxing from the upward state", "methods_and_checks": ["Each is a shorted, periodic stack at 0 K, relaxed in r²SCAN+rVV10 in VASP from one domain, with interfaces that the learned potential PET-MAD proposed. The other methods are single points on that structure. The electrodes are strained onto the film, by amounts and in cells that can differ between members. An alloy is one ordered arrangement. A stack with an electrode of pure Fe, Co or Ni has collinear spin, and any other has no spin, even if it's magnetic. The barriers' changes on switching also miss our mark. Eight are a mean of 0.7 eV (130%) from measured ones, which is worse than guessing no change. SrRuO₃'s screening length on BaTiO₃ is 2.1 and 3.4 times two measured ones. An electrode twice as thick moved two stacks' changes by 0.05 eV (14 and 10%). Faces of nearly the same energy can have very different barriers, and the search can miss a lower one. Between HfO₂, Hf₀.₅Zr₀.₅O₂ and ZrO₂ on one electrode, beyond the usual shift between those films, 30% of the barriers differed by over 0.25 eV (14% of their mean), and the worst by 2.5 eV, which can reverse the change on switching. So such a difference may come from the face that was found, and not from the film or electrode."], "members": [{"member": "Mo(110)", "note": "Its cell has 79 Å², with an electrode strained by up to 3%. The film is reconstructed at the face that the polarisation points towards, which can move a barrier by several tenths of an eV. It has doubts on a distorted electrode.", "r²SCAN+rVV10": 1.14}, {"member": "Ti-ended TiN(111)", "note": "Its cell has 79 Å², with an electrode strained by up to 1%. The film is reconstructed at both faces, which can move a barrier by several tenths of an eV.", "r²SCAN+rVV10": 1.25}, {"member": "W(110)", "note": "Its cell has 79 Å², with an electrode strained by up to 2%. It has doubts on a distorted electrode.", "r²SCAN+rVV10": 1.14}]}, {"quantity": "the downward polarisation in the film's middle, as a share of the bulk's at the same strain, after relaxing from the downward state", "methods_and_checks": ["Each is a shorted, periodic stack at 0 K, relaxed in r²SCAN+rVV10 in VASP from one domain, with interfaces that the learned potential PET-MAD proposed. The other methods are single points on that structure. The electrodes are strained onto the film, by amounts and in cells that can differ between members. An alloy is one ordered arrangement. A stack with an electrode of pure Fe, Co or Ni has collinear spin, and any other has no spin, even if it's magnetic. The barriers' changes on switching also miss our mark. Eight are a mean of 0.7 eV (130%) from measured ones, which is worse than guessing no change. SrRuO₃'s screening length on BaTiO₃ is 2.1 and 3.4 times two measured ones. An electrode twice as thick moved two stacks' changes by 0.05 eV (14 and 10%). Faces of nearly the same energy can have very different barriers, and the search can miss a lower one. Between HfO₂, Hf₀.₅Zr₀.₅O₂ and ZrO₂ on one electrode, beyond the usual shift between those films, 30% of the barriers differed by over 0.25 eV (14% of their mean), and the worst by 2.5 eV, which can reverse the change on switching. So such a difference may come from the face that was found, and not from the film or electrode."], "members": [{"member": "Mo(110)", "note": "Its cell has 79 Å², with an electrode strained by up to 3%. The film is reconstructed at the face that the polarisation points towards, which can move a barrier by several tenths of an eV. It has doubts on a distorted electrode.", "r²SCAN+rVV10": 0.93}, {"member": "Ti-ended TiN(111)", "note": "Its cell has 79 Å², with an electrode strained by up to 1%. The film is reconstructed at both faces, which can move a barrier by several tenths of an eV.", "r²SCAN+rVV10": 0.82}, {"member": "W(110)", "note": "Its cell has 79 Å², with an electrode strained by up to 2%. It has doubts on a distorted electrode.", "r²SCAN+rVV10": 1.02}]}, {"quantity": "the top electrode's electron barrier with the polarisation pointing away from it, less that with it pointing towards it, in eV", "methods_and_checks": ["Each is a shorted, periodic stack at 0 K, relaxed in r²SCAN+rVV10 in VASP from one domain, with interfaces that the learned potential PET-MAD proposed. The other methods are single points on that structure. The electrodes are strained onto the film, by amounts and in cells that can differ between members. An alloy is one ordered arrangement. A stack with an electrode of pure Fe, Co or Ni has collinear spin, and any other has no spin, even if it's magnetic. A barrier is the distance from the Fermi level to the film's band edge, extrapolated to its outermost cations along the straight line of the electrostatic potential at its middle's atoms, whose slope is the field. In a polar (001) fluorite that line is fitted with a tail from each face, which falls to 31% a plane, so its field is the one that the middle would have without the faces' distortions. A cubic electrode on a perovskite starts from one registry in both polarities, and otherwise each polarity has its own lowest interfaces. A change in their bonding can outweigh the imperfect screening, and reverse the sign. The barriers' changes on switching also miss our mark. Eight are a mean of 0.7 eV (130%) from measured ones, which is worse than guessing no change. SrRuO₃'s screening length on BaTiO₃ is 2.1 and 3.4 times two measured ones. An electrode twice as thick moved two stacks' changes by 0.05 eV (14 and 10%). Faces of nearly the same energy can have very different barriers, and the search can miss a lower one. Between HfO₂, Hf₀.₅Zr₀.₅O₂ and ZrO₂ on one electrode, beyond the usual shift between those films, 30% of the barriers differed by over 0.25 eV (14% of their mean), and the worst by 2.5 eV, which can reverse the change on switching. So such a difference may come from the face that was found, and not from the film or electrode."], "members": [{"member": "Mo(110)", "note": "Its cell has 79 Å², with an electrode strained by up to 3%. The film is reconstructed at the face that the polarisation points towards, which can move a barrier by several tenths of an eV. It has doubts on a distorted electrode.", "r²SCAN+rVV10": -0.71, "PBEsol": -0.7, "LDA": -0.66, "RPBE": -0.69, "TASK": -0.79}, {"member": "Ti-ended TiN(111)", "note": "Its cell has 79 Å², with an electrode strained by up to 1%. The film is reconstructed at both faces, which can move a barrier by several tenths of an eV.", "r²SCAN+rVV10": -1.34, "PBEsol": -1.24, "LDA": -1.23, "RPBE": -1.27, "TASK": -1.43}, {"member": "W(110)", "note": "Its cell has 79 Å², with an electrode strained by up to 2%. It has doubts on a distorted electrode.", "r²SCAN+rVV10": -0.52, "PBEsol": -0.5, "LDA": -0.49, "RPBE": -0.51, "TASK": -0.58}], "agreement": {"margin": 0.05, "all methods": {"on_each_member's_sign": {"agree": 3, "disagree": 0}, "on_each_pair's_order": {"agree": 3, "disagree": 0}}, "PBEsol against r²SCAN+rVV10": {"on_each_member's_sign": {"agree": 3, "disagree": 0}, "on_each_pair's_order": {"agree": 3, "disagree": 0}, "mean_difference": 0.0433, "mean_absolute_difference_as_percent_of_the_mean_size": 5.1, "mean_absolute_difference_in_changes_between_members_as_percent_of_their_mean_size": 11.0}, "LDA against r²SCAN+rVV10": {"on_each_member's_sign": {"agree": 3, "disagree": 0}, "on_each_pair's_order": {"agree": 3, "disagree": 0}, "mean_difference": 0.0633, "mean_absolute_difference_as_percent_of_the_mean_size": 7.4, "mean_absolute_difference_in_changes_between_members_as_percent_of_their_mean_size": 9.8}, "RPBE against r²SCAN+rVV10": {"on_each_member's_sign": {"agree": 3, "disagree": 0}, "on_each_pair's_order": {"agree": 3, "disagree": 0}, "mean_difference": 0.0333, "mean_absolute_difference_as_percent_of_the_mean_size": 3.9, "mean_absolute_difference_in_changes_between_members_as_percent_of_their_mean_size": 7.3}, "TASK against r²SCAN+rVV10": {"on_each_member's_sign": {"agree": 3, "disagree": 0}, "on_each_pair's_order": {"agree": 3, "disagree": 0}, "mean_difference": -0.0767, "mean_absolute_difference_as_percent_of_the_mean_size": 8.9, "mean_absolute_difference_in_changes_between_members_as_percent_of_their_mean_size": 3.7}}}, {"quantity": "the top electrode's effective screening length, in Å", "methods_and_checks": ["Each is a shorted, periodic stack at 0 K, relaxed in r²SCAN+rVV10 in VASP from one domain, with interfaces that the learned potential PET-MAD proposed. The other methods are single points on that structure. The electrodes are strained onto the film, by amounts and in cells that can differ between members. An alloy is one ordered arrangement. A stack with an electrode of pure Fe, Co or Ni has collinear spin, and any other has no spin, even if it's magnetic. A barrier is the distance from the Fermi level to the film's band edge, extrapolated to its outermost cations along the straight line of the electrostatic potential at its middle's atoms, whose slope is the field. In a polar (001) fluorite that line is fitted with a tail from each face, which falls to 31% a plane, so its field is the one that the middle would have without the faces' distortions. The effective screening length is ε₀ times the barrier's change on switching, over the displacement field's. A cubic electrode on a perovskite starts from one registry in both polarities, and otherwise each polarity has its own lowest interfaces. A change in their bonding can outweigh the imperfect screening, and reverse the sign. The barriers' changes on switching also miss our mark. Eight are a mean of 0.7 eV (130%) from measured ones, which is worse than guessing no change. SrRuO₃'s screening length on BaTiO₃ is 2.1 and 3.4 times two measured ones. An electrode twice as thick moved two stacks' changes by 0.05 eV (14 and 10%). Faces of nearly the same energy can have very different barriers, and the search can miss a lower one. Between HfO₂, Hf₀.₅Zr₀.₅O₂ and ZrO₂ on one electrode, beyond the usual shift between those films, 30% of the barriers differed by over 0.25 eV (14% of their mean), and the worst by 2.5 eV, which can reverse the change on switching. So such a difference may come from the face that was found, and not from the film or electrode."], "members": [{"member": "Mo(110)", "note": "Its cell has 79 Å², with an electrode strained by up to 3%. The film is reconstructed at the face that the polarisation points towards, which can move a barrier by several tenths of an eV. It has doubts on a distorted electrode.", "r²SCAN+rVV10": -0.055}, {"member": "Ti-ended TiN(111)", "note": "Its cell has 79 Å², with an electrode strained by up to 1%. The film is reconstructed at both faces, which can move a barrier by several tenths of an eV.", "r²SCAN+rVV10": -0.103}, {"member": "W(110)", "note": "Its cell has 79 Å², with an electrode strained by up to 2%. It has doubts on a distorted electrode.", "r²SCAN+rVV10": -0.038}]}, {"quantity": "the built-in voltage, as the top's electron barrier less the bottom's at no displacement field, in V", "methods_and_checks": ["Each is a shorted, periodic stack at 0 K, relaxed in r²SCAN+rVV10 in VASP from one domain, with interfaces that the learned potential PET-MAD proposed. The other methods are single points on that structure. The electrodes are strained onto the film, by amounts and in cells that can differ between members. An alloy is one ordered arrangement. A stack with an electrode of pure Fe, Co or Ni has collinear spin, and any other has no spin, even if it's magnetic. A barrier is the distance from the Fermi level to the film's band edge, extrapolated to its outermost cations along the straight line of the electrostatic potential at its middle's atoms, whose slope is the field. In a polar (001) fluorite that line is fitted with a tail from each face, which falls to 31% a plane, so its field is the one that the middle would have without the faces' distortions. The four built-in voltages that we checked against measurements were a mean of 1.3 V (about 190%) off, and two had the wrong sign. Faces of nearly the same energy can have very different barriers, and the search can miss a lower one. Between HfO₂, Hf₀.₅Zr₀.₅O₂ and ZrO₂ on one electrode, beyond the usual shift between those films, 30% of the barriers differed by over 0.25 eV (14% of their mean), and the worst by 2.5 eV, which can reverse the change on switching. So such a difference may come from the face that was found, and not from the film or electrode."], "members": [{"member": "Mo(110)", "note": "Its cell has 79 Å², with an electrode strained by up to 3%. The film is reconstructed at the face that the polarisation points towards, which can move a barrier by several tenths of an eV. It has doubts on a distorted electrode.", "r²SCAN+rVV10": 0.59, "PBEsol": 0.55, "LDA": 0.57, "RPBE": 0.56, "TASK": 0.63}, {"member": "Ti-ended TiN(111)", "note": "Its cell has 79 Å², with an electrode strained by up to 1%. The film is reconstructed at both faces, which can move a barrier by several tenths of an eV.", "r²SCAN+rVV10": 1.18, "PBEsol": 1.08, "LDA": 1.06, "RPBE": 1.11, "TASK": 1.34}, {"member": "W(110)", "note": "Its cell has 79 Å², with an electrode strained by up to 2%. It has doubts on a distorted electrode.", "r²SCAN+rVV10": 0.35, "PBEsol": 0.35, "LDA": 0.35, "RPBE": 0.34, "TASK": 0.36}], "agreement": {"margin": 0.05, "all methods": {"on_each_member's_sign": {"agree": 3, "disagree": 0}, "on_each_pair's_order": {"agree": 3, "disagree": 0}}, "PBEsol against r²SCAN+rVV10": {"on_each_member's_sign": {"agree": 3, "disagree": 0}, "on_each_pair's_order": {"agree": 3, "disagree": 0}, "mean_difference": -0.0467, "mean_absolute_difference_as_percent_of_the_mean_size": 6.6, "mean_absolute_difference_in_changes_between_members_as_percent_of_their_mean_size": 12.0}, "LDA against r²SCAN+rVV10": {"on_each_member's_sign": {"agree": 3, "disagree": 0}, "on_each_pair's_order": {"agree": 3, "disagree": 0}, "mean_difference": -0.0467, "mean_absolute_difference_as_percent_of_the_mean_size": 6.6, "mean_absolute_difference_in_changes_between_members_as_percent_of_their_mean_size": 14.5}, "RPBE against r²SCAN+rVV10": {"on_each_member's_sign": {"agree": 3, "disagree": 0}, "on_each_pair's_order": {"agree": 3, "disagree": 0}, "mean_difference": -0.0367, "mean_absolute_difference_as_percent_of_the_mean_size": 5.2, "mean_absolute_difference_in_changes_between_members_as_percent_of_their_mean_size": 7.2}, "TASK against r²SCAN+rVV10": {"on_each_member's_sign": {"agree": 3, "disagree": 0}, "on_each_pair's_order": {"agree": 3, "disagree": 0}, "mean_difference": 0.07, "mean_absolute_difference_as_percent_of_the_mean_size": 9.9, "mean_absolute_difference_in_changes_between_members_as_percent_of_their_mean_size": 18.1}}}, {"quantity": "the energy polarised upwards less downwards, in J/m²", "methods_and_checks": ["Each is a shorted, periodic stack at 0 K, relaxed in r²SCAN+rVV10 in VASP from one domain, with interfaces that the learned potential PET-MAD proposed. The other methods are single points on that structure. The electrodes are strained onto the film, by amounts and in cells that can differ between members. An alloy is one ordered arrangement. A stack with an electrode of pure Fe, Co or Ni has collinear spin, and any other has no spin, even if it's magnetic. These energies have no measured values to be checked against. Faces of nearly the same energy can have very different barriers, and the search can miss a lower one. Between HfO₂, Hf₀.₅Zr₀.₅O₂ and ZrO₂ on one electrode, beyond the usual shift between those films, 30% of the barriers differed by over 0.25 eV (14% of their mean), and the worst by 2.5 eV, which can reverse the change on switching. So such a difference may come from the face that was found, and not from the film or electrode."], "members": [{"member": "Mo(110)", "note": "Its cell has 79 Å², with an electrode strained by up to 3%. The film is reconstructed at the face that the polarisation points towards, which can move a barrier by several tenths of an eV. It has doubts on a distorted electrode.", "r²SCAN+rVV10": -0.76, "PBEsol": -0.73, "LDA": -0.79, "RPBE": -0.57}, {"member": "Ti-ended TiN(111)", "note": "Its cell has 79 Å², with an electrode strained by up to 1%. The film is reconstructed at both faces, which can move a barrier by several tenths of an eV.", "r²SCAN+rVV10": -1.22, "PBEsol": -1.19, "LDA": -1.12, "RPBE": -1.26}, {"member": "W(110)", "note": "Its cell has 79 Å², with an electrode strained by up to 2%. It has doubts on a distorted electrode.", "r²SCAN+rVV10": -0.57, "PBEsol": -0.58, "LDA": -0.65, "RPBE": -0.38}], "agreement": {"margin": 0.03, "all methods": {"on_each_member's_sign": {"agree": 3, "disagree": 0}, "on_each_pair's_order": {"agree": 3, "disagree": 0}}, "PBEsol against r²SCAN+rVV10": {"on_each_member's_sign": {"agree": 3, "disagree": 0}, "on_each_pair's_order": {"agree": 3, "disagree": 0}, "mean_difference": 0.0167, "mean_absolute_difference_as_percent_of_the_mean_size": 2.7, "mean_absolute_difference_in_changes_between_members_as_percent_of_their_mean_size": 6.2}, "LDA against r²SCAN+rVV10": {"on_each_member's_sign": {"agree": 3, "disagree": 0}, "on_each_pair's_order": {"agree": 3, "disagree": 0}, "mean_difference": -0.00333, "mean_absolute_difference_as_percent_of_the_mean_size": 8.2, "mean_absolute_difference_in_changes_between_members_as_percent_of_their_mean_size": 27.7}, "RPBE against r²SCAN+rVV10": {"on_each_member's_sign": {"agree": 3, "disagree": 0}, "on_each_pair's_order": {"agree": 3, "disagree": 0}, "mean_difference": 0.113, "mean_absolute_difference_as_percent_of_the_mean_size": 16.5, "mean_absolute_difference_in_changes_between_members_as_percent_of_their_mean_size": 35.4}}}]}